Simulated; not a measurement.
{"formula": "Mg2BrCl3", "space_group": "R-3m", "property": "point defect", "of": {"defect": "Al on Mg's site", "site": ["Mg", "9e", 0.5, 0, 0]}, "method": {"name": "HSE06 supercell at one k-point, with the atoms held where r²SCAN+rVV10 left them after a search in PBEsol, and corrected for its size", "program": "VASP 6.6.1, with our DFT code for the band gap and the permittivities, and pydefect 0.10.1 for the correction"}, "notes": ["Charges from +1 to −1 were calculated, in a supercell of 48 atoms whose images lie 10.4 Å apart. There, at one mean-value k-point, away from Γ, VASP relaxed twelve defect structures with PBEsol, and then, with r²SCAN+rVV10, the best at each charge that the defect held. A relaxation stops, often at its first step in the second functional, once it is predicted to gain under 4 meV more in the first or 8 meV in the second, and that gain is counted. One that runs out of steps may have up to 50 meV left. The size correction (after Kumagai and Oba) uses a static permittivity of 3.5 to 6.3 by axis. Of two sites it is on the one that is lowest at a charge of +1, by 0.10 eV in PBEsol. Its other charges were started only there, and on another site its levels may differ.", "Only the nearest neighbours are listed, so longer bonds may be left out.", "The remaining notes are on the crystal's structure and ground state.", "The gap of a halide in r²SCAN+rVV10 is typically 25 to 35% too narrow, by our tests."], "caution": "Some of these results are doubtful; see the notes after them.", "structure": {"cell": {"a": 7.346, "c": 18.01}, "sites": [["Mg", "3a", 0, 0, 0], ["Mg", "9e", 0.5, 0, 0], ["Br", "6c", 0, 0, 0.2459], ["Cl", "18h", 0.1657, 0.8343, 0.5921]], "relaxed_in": "r²SCAN+rVV10", "starting_structure": "a calculated one from the Alexandria database"}, "values": {"host_band_gap_eV": 6.52, "stable_charges": [1, -1], "further_charges_may_be_stable": true, "transition_levels": [{"charges": "+1/-1", "above_valence_band_eV": 4.84, "below_conduction_band_eV": 1.68}]}, "ground_state": {"method": "r²SCAN+rVV10", "program": "our DFT code", "energy_above_hull_meV_per_atom": 5, "magnetic_order": "none"}, "notes_on_the_results": {"notes": ["VASP then ran HSE06 on three of the defect's structures and on the perfect cell, with the atoms held. Those are the states that were stable in r²SCAN or might become so, and the hybrid hasn't tested any other charge. The valence-band top is the perfect cell's highest level, moved by r²SCAN's step from its k-point to the true top, and the gap of 6.5 eV is HSE06's by our DFT code.", "As the Fermi level rises through the gap, the defect's charge goes from +1 to −1. (+1/−1) lies 4.84 eV above the valence-band top and 1.68 eV below the conduction-band bottom. It takes more than one electron at once, but there the charge 0 lies 0.03 eV higher, so near that a negative U isn't shown.", "Counting from the valence-band top, the study from r²SCAN+rVV10's energies, in the same gap, has (+1/0) at 4.89 eV; (0/−1) at 5.01 eV.", "At a charge of +1, it has 4 Cl at 2.34 Å and 2 Br at 2.50 Å, where Mg had 4 Cl at 2.50 Å and 2 Br at 2.64 Å. At a charge of −1, it has 4 Cl at 2.81 Å and 2 Br at 2.93 Å, where Mg had 4 Cl at 2.50 Å and 2 Br at 2.64 Å.", "HSE06 often makes so wide a gap too narrow, by a few tenths of an eV or, in the widest, by over 2 eV, so levels may lie further from one edge or both than is given, and one just inside the true gap may be missed."], "on_the_method": {"known_error": "Twenty donors' levels were 0.13 eV from measured ones on average, but the eight deeper than 0.1 eV were 0.3 off and the worst 1.2."}}, "run_times": {"this_property": ["Our DFT code, r²SCAN single point, 2 runs (12 atoms): 6 s (3×3×3 k-mesh) and 7 s (5×5×5 k-mesh) on 4 vCPUs.", "Our DFT code, r²SCAN single point with band energies, 3 runs (12 atoms): from 6 s (3×3×3 k-mesh, bands at 3 k-points) to 8 s (4×4×4 k-mesh, bands at 4 k-points) on 4 vCPUs, summing to 22 s.", "Our DFT code, HSE06 single point (12 atoms, 25 k-points): 17 s on 16 vCPUs (Intel Xeon).", "Our DFT code, r²SCAN DFPT Γ-point phonons, permittivity and Born charges with their ground state (12 atoms, 3×3×3 k-mesh, further k-points of its own for the field's response): 21 s on 16 vCPUs (Intel Xeon).", "pydefect, finite-size charge corrections, 13 runs: 2 to 3 s each on 4 vCPUs, summing to 28 s.", "Its runs, timed or not, include those on the perfect crystal, and the semilocal search for the defect's structures."]}}